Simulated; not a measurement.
{"formula": "AgBiP2Se6", "space_group": "R-3", "property": "the band gap in LAK, TASK, mTASK or HLE17, semilocal stand-ins for a hybrid", "method": {"name": "a meta-GGA made for gaps, starting from the crystal as relaxed in r²SCAN+rVV10", "program": "VASP 6.6.1", "settings": {"functional": "HLE17"}, "run_in": "HLE17", "in_general": "Each meta-GGA is self-consistent on the ground state's structure and magnetic order, without spin–orbit coupling. Against measured gaps, our mean signed errors for s–p semiconductors and for insulators over 4.5 eV were: TASK +0.1 and −0.5 eV, mTASK +0.4 and +0.5, LAK −0.2 and −2.4, HLE17 −0.3 and −1.7, and r²SCAN −0.6 and −2.5. All were low for oxides with empty d shells, and TASK averaged −0.7 in oxides and fluorides. VASP gives the levels, and our own scripts find the band edges. Any check in GPAW calls Libxc through a wrapper of our own for LAK and HLE17, and makes some of its PAW files afresh.", "caveats": ["HLE17's authors scaled its exchange and correlation empirically, partly to match semiconductors' measured band gaps, and this crystal may have been among those used."]}, "values": {"band_gap_in_HLE17_in_eV": 1.69, "excess_of_the_least_direct_gap_over_the_band_gap_in_HLE17_in_eV": 0.03}, "structure": {"cell": {"a": 6.665, "c": 40.044}, "sites": [["Ag", "6c", 0, 0, 0.0932], ["Bi", "6c", 0, 0, 0.4125], ["P", "6c", 0, 0, 0.2223], ["P", "6c", 0, 0, 0.2789], ["Se", "18f", 0.0009, 0.3746, 0.6274], ["Se", "18f", 0.0113, 0.6475, 0.8716]], "relaxed_in": "r²SCAN+rVV10", "starting_structure": "a measured one from the Crystallography Open Database"}, "notes_on_the_results": {"notes": ["Band gap in HLE17, by VASP, on the structure that r²SCAN+rVV10 gave: 1.69 eV, indirect, from a point near k = (0.03, 0.13, 0) to Γ. At their nearest, the two edges' k-points lie 0.17 Å⁻¹ apart. The least direct gap is 1.72 eV, at Γ. Here k is in the reciprocal axes of the conventional cell.", "Band gap in r²SCAN+rVV10 itself, by our DFT code in the ground state: 1.64 eV, indirect, from a point near k = (0.03, 0.13, 0) to Γ."]}, "run_times": {"this_calculation": ["VASP, HLE17 ground state and band-edge search (20 atoms, 25 k-points): 14 min on 16 vCPUs (AMD EPYC)."]}}